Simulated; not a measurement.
{"formula": "Ca2MgO3", "space_group": "Immm", "property": "Bader charges", "method": {"name": "r²SCAN, with Bader's analysis of the density", "program": "our DFT code", "known_error": "In our tests on over 100 crystals, our DFT code's and VASP's mean charges of an element differed by 0.01 e in the median, and by about 0.3 e at most, in perchlorates, where our DFT code's match a calculation with all the electrons."}, "notes": ["A Bader charge is not an oxidation state: in a salt it's usually smaller, and in an alloy it also counts how the atoms share the space.", "Our own script averages the atoms' charges, and gives any maximum of the density on a bond between two like atoms of a non-metal or metalloid to those atoms.", "The remaining notes are on the crystal's structure and ground state.", "The gap in r²SCAN is typically 20 to 30% too narrow, by our tests."], "structure": {"cell": {"a": 3.237, "b": 4.675, "c": 9.793}, "sites": [["Ca", "4i", 0, 0, 0.3343], ["Mg", "2a", 0, 0, 0], ["O", "2d", 0.5, 0, 0.5], ["O", "4j", 0.5, 0, 0.1514]], "relaxed_in": "r²SCAN", "starting_structure": "a calculated one from the Alexandria database"}, "values": {"mean_charges_e": {"Ca": 1.51, "Mg": 1.74, "O": -1.59}, "mean_basin_volumes_Å3": {"Ca": 11.1, "Mg": 5.2, "O": 15.6}}, "ground_state": {"method": "r²SCAN", "program": "our DFT code", "energy_above_hull_meV_per_atom": 94, "magnetic_order": "none"}, "run_times": {"this_property": ["Our DFT code, r²SCAN single point with Bader charges (6 atoms, 480 k-points): 7 s on 4 vCPUs (AMD EPYC)."]}}